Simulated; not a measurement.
{"formula": "CaIn6Ga2", "space_group": "C2/m", "property": "optical response and colour of a metal", "method": {"name": "r²SCAN", "program": "dft", "known_error": "In our tests on 21 metals, its reflectance near 633 nm missed the measured one by 4 percentage points in the median, but by 19 to 28 in copper, TiN and AuAl₂, and in an earlier test by 38 in VN."}, "notes": ["The spectrum is that of independent particles, without local fields or spin–orbit coupling. The free electrons' damping isn't calculated, but taken as 0.1 eV. The transitions between bands are smeared by 0.1 eV, and their lifetimes, which would smooth peaks and dips, are left out.", "A reflectance is a flat surface's at normal incidence, and the colour is that of its mirror reflection in daylight. They and ε are means over polarisations. The film is free-standing and has that mean ε, and the sunlight is AM1.5G. The sphere is far smaller than the wavelength, and a value for a range is a mean over photon energy.", "The lowest plasmon is taken as the first energy at which ε₁ rises through zero with an ε₂ under 2, or under 5 if that zero is sharp. The strongest peak of energy loss can lie far higher. Over 8 eV ε₁ often grazes zero, so the plasmon can be many eV wide, and another zero could have counted. Its energy hasn't been tested against measurement."], "caution": "The crystal's structure or ground state is in some doubt; see the notes after the results.", "values": {"unscreened_plasma_energy_of_free_electrons_eV": 6.07, "least_unscreened_plasma_energy_over_polarisations_eV": 4.64, "polarisation_of_plasmon_and_onset": "in the direction in which the crystal conducts best", "lowest_plasmon_eV": 11.55, "interband_onset_eV": null, "reflectance_percent": {"450 nm": 81, "550 nm": 82, "633 nm": 82, "650 nm": 82}, "permittivity_at_633_nm": {"ε1": -32, "ε2": 23}, "interband_ε2": {"0.5 eV": 169, "0.75 eV": 97, "1 eV": 79, "1.25 eV": 58, "1.5 eV": 45, "2 eV": 22, "3 eV": 8.4, "5 eV": 2.1}, "plasmonic_quality_−ε1/ε2_at_633_nm": 1.4, "colour_CIELAB": {"L*": 93, "a*": 0, "b*": 1, "C*": 1}, "sunlight_absorbed_by_an_opaque_piece_percent": 17, "daylight_through_a_10_nm_film_percent": 15, "width_of_hyperbolic_range_eV": 0.0, "absorption_of_a_small_sphere_in_water_um2_per_um3": {"400 to 700 nm": 7.0, "700 to 1350 nm": 1.7}, "mean_interband_ε2_from_800_to_2500_nm": 82}, "structure": {"cell": {"a": 9.87, "b": 4.564, "c": 9.914, "beta": 89.98}, "sites": [["Ca", "2a", 0, 0, 0], ["In", "4i", -0.0487, 0, 0.3308], ["In", "4i", 0.3065, 0, 0.1447], ["In", "4i", 0.3471, 0, 0.5399], ["Ga", "4i", 0.3677, 0, 0.8238]], "relaxed_in": "r²SCAN", "starting_structure": "a calculated one from the Alexandria database"}, "ground_state": {"method": "r²SCAN", "program": "dft", "energy_above_hull_meV_per_atom": 95, "magnetic_order": "none"}, "notes_on_the_results": {"notes": ["The free electrons' plasma energy is 6.07 eV (6.8 nearly perpendicular to the bc plane, 6.6 along b and 4.6 at 8° from c). The plasmon is given for light polarised in the direction in which the crystal conducts best. With the transitions between bands, the lowest plasmon lies at 11.55 eV, where that polarisation's ε₁ rises through zero and ε₂, with the free electrons' part, is 0.14.", "For light polarised in the direction in which the crystal conducts best, the ε₂ of the transitions between bands is already over 1 at 0.3 eV, the lowest energy that is looked at, so no onset is given. A clear window, in which it stays under 1 just above the plasmon, is looked for only where the plasmon lies under 5 eV.", "At 633 nm, depending on the polarisation, the reflectance runs from 79 to 87%, a contrast of 8 points.", "The absorption of a small sphere of it in water has no strong, clear peak between 0.5 and 5 eV, but rises to 122 μm² per μm³ by 5 eV. The sphere's plasmon needs ε₁ near −3.5 and a small ε₂.", "The remaining notes are on the crystal's structure and ground state.", "The crystal's relaxation moved far from the starting structure."]}, "run_times": {"this_property": ["r²SCAN single point with independent-particle optics (9 atoms, 300 k-points, 127 bands, k·p interpolation between the k-points): 61 s on 16 vCPUs (AMD EPYC)."]}}